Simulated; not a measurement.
{"formula": "CaP6N12H4", "space_group": "Cmce", "property": "Bader charges", "method": {"name": "r²SCAN, with Bader's analysis of the density", "program": "our DFT code", "known_error": "In our tests on over 100 crystals, our DFT code's and VASP's mean charges of an element differed by 0.01 e in the median, and by about 0.3 e at most, in perchlorates, where our DFT code's match a calculation with all the electrons."}, "notes": ["Sites are numbered by element in the order of the structure's list, and are given only where an element's atoms differ by 0.05 e or more.", "A Bader charge is not an oxidation state: in a salt it's usually smaller, and in an alloy it also counts how the atoms share the space.", "Our own script averages the atoms' charges, and gives any maximum of the density on a bond between two like atoms of a non-metal or metalloid to those atoms.", "The remaining notes are on the crystal's structure and ground state.", "The gap in r²SCAN is typically 20 to 30% too narrow, by our tests."], "structure": {"cell": {"a": 8.618, "b": 4.91, "c": 22.331}, "sites": [["Ca", "4a", 0, 0, 0], ["P", "8f", 0, 0.0816, 0.2869], ["P", "16g", 0.164, 0.0051, 0.5936], ["N", "8f", 0, 0.0998, 0.4311], ["N", "8f", 0, 0.0968, 0.7725], ["N", "16g", 0.1501, 0.009, 0.3307], ["N", "16g", 0.1946, 0.185, 0.0728], ["H", "16g", 0.2548, 0.001, 0.6904]], "relaxed_in": "r²SCAN", "starting_structure": "a calculated one from the Materials Project"}, "values": {"mean_charges_e": {"Ca": 1.64, "P": 3.67, "N": -2.12, "H": 0.45}, "charges_of_unlike_sites_e": {"N1": -2.22, "N2": -2.19, "N3": -1.95, "N4": -2.21}, "mean_basin_volumes_Å3": {"Ca": 12.5, "P": 3.4, "N": 16.0, "H": 3.0}}, "ground_state": {"method": "r²SCAN", "program": "our DFT code", "energy_above_hull_meV_per_atom": 0, "magnetic_order": "none"}, "run_times": {"this_property": ["Our DFT code, r²SCAN single point with Bader charges (46 atoms, 96 k-points): 36 s on 16 vCPUs (AMD EPYC)."]}}